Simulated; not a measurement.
{"formula": "Y2GeWO8", "space_group": "I-4", "property": "relaxed structure and formation energy", "method": {"name": "r²SCAN", "program": "dft", "known_error": "On oxides and halides in our tests, it missed measured formation enthalpies by 0.07 eV per atom and volumes by 1% on average. Its competing phases and elements may have used any of our builds. Put on one zero, their energies agreed within 0.13 meV per atom in nine of ten, but about one magnetic run in fifty ended in another state."}, "notes": ["A learned potential took the relaxation's first steps, and DFT finished it. No distortion of lower symmetry was looked for, except any that an order of spins or orbitals brings, so the crystal may be unstable against one.", "The values with spin–orbit coupling rest on a further run, with no atom moved. All the others leave it out.", "The hull is built from a list of measured and predicted phases of these elements, in the same method. Most of those were relaxed by a learned potential and then loosely by DFT, which in a few left the potential's cell as it was.", "In our tests the cohesive energies of 22 transition metals missed by 0.4 eV per atom on average, and a compound carries its elements' errors in proportion.", "A label such as Y1 counts that element's sites, in the structure's order.", "Our list of phases has no other structure of this formula, so none was compared.", "In a wide-gap oxide of Ti, V, Nb, Ta, Mo or W, the gap in r²SCAN is typically 0 to 15% below the measured edge of absorption, by our tests."], "caution": "Some of these results are doubtful; see the notes after them.", "values": {"formation_energy_eV_per_atom": -2.972, "energy_above_hull_meV_per_atom": 0, "cohesive_energy_eV_per_atom": 6.54, "band_gap_eV": 3.48, "gap_is_direct": false, "least_direct_gap_eV": 3.7, "density_g_per_cm3": 6.52, "volume_Å3_per_atom": 11.94, "magnetic_order": "none", "formation_energy_with_spin_orbit_eV_per_atom": -2.968, "band_gap_with_spin_orbit_eV": 3.46, "least_direct_gap_with_spin_orbit_eV": 3.67, "dimensions_of_bonding": 3, "is_polar": false, "nearest_neighbours_Å": {"Ge–O": 1.78, "W–O": 1.79, "Y–O": 2.32}, "neighbours": {"Y1": "8 O (4 at 2.35 and 4 at 2.36 Å) [YO₈ triangular dodecahedron]", "Y2": "8 O (4 at 2.32 and 4 at 2.39 Å) [YO₈ triangular dodecahedron]", "Ge": "4 O at 1.78 Å [GeO₄ tetrahedron, angles 107 to 114°]", "W": "4 O at 1.79 Å [WO₄ tetrahedron, angles 105 to 119°]", "O1": "1 W at 1.79 Å and 2 Y at 2.32 and 2.36 Å", "O2": "1 Ge at 1.78 Å and 2 Y at 2.35 and 2.39 Å"}, "shortest_distances_of_other_pairs_Å": {"Y–Ge": 3.61, "Y–W": 3.61, "Y–Y": 3.75, "Ge–W": 3.75}, "lowest_mixture_of_other_formulas": [{"formula": "Y2WO6", "space_group": "P2/c", "share_of_atoms": 0.75, "formation_energy_eV_per_atom": -3.321, "structure_is_from": "the Materials Project"}, {"formula": "GeO2", "space_group": "P4_2/mnm", "share_of_atoms": 0.25, "formation_energy_eV_per_atom": -1.818, "structure_is_from": "the Materials Project"}], "energy_above_that_mixture_meV_per_atom": -27}, "structure": {"cell": {"a": 5.099, "c": 11.02}, "sites": [["Y", "2a", 0, 0, 0], ["Y", "2c", 0, 0.5, 0.25], ["Ge", "2b", 0, 0, 0.5], ["W", "2d", 0, 0.5, 0.75], ["O", "8g", 0.1576, 0.2408, 0.8326], ["O", "8g", 0.17, 0.7608, 0.4126]], "relaxed_in": "r²SCAN", "before_relaxation": {"source": "a guess, made by putting other elements into another crystal's structure, and relaxing or resizing it with learned potentials", "space_group": "I-4", "cell": {"a": 5.104, "c": 11.036}, "sites": [["Y", "2a", 0, 0, 0], ["Y", "2c", 0, 0.5, 0.25], ["Ge", "2b", 0, 0, 0.5], ["W", "2d", 0, 0.5, 0.75], ["O", "8g", 0.1587, 0.2412, 0.8321], ["O", "8g", 0.1712, 0.7612, 0.4129]]}}, "notes_on_the_results": {"notes": ["In a separate calculation of its elastic constants at 0 K, a strain lowered the structure's energy, so it came out mechanically unstable. These values are for it undistorted.", "Through its 8 O, each Y shares edges with 4 Y, and corners with 4 Ge and 4 W. Through its 4 O, Ge shares corners with 8 Y. Through its 4 O, W shares corners with 8 Y.", "The formation energy is relative to hcp Y (ferromagnetic in r²SCAN, unlike the real metal; the moments lower that metal by about 40 meV per Y atom), diamond Ge, bcc W and O₂ molecules.", "The relaxed crystal is itself among the listed phases, one built by analogy with a form of Gd₂GeMoO₈.", "No moments survive from a start with parallel spins.", "The band gap is indirect, from a point near k = (0.08, 0.51, 0.03) to the zone-boundary point k = (0.5, 0.5, 0). The least direct gap lies at a point near k = (0.38, 0.53, 0). Here k is in the reciprocal axes of the conventional cell."]}, "run_times": {"relaxation_and_ground_state": ["The learned potential PET-MAD, first guess at the structure, which DFT may not use (12 atoms): 10 s on 4 vCPUs (AMD EPYC).", "r²SCAN single point, 3 runs (12 atoms): from 7 s (4×4×4 k-mesh) to 15 s (75 k-points, spin-polarised) on 4 vCPUs (AMD EPYC), summing to 36 s.", "r²SCAN relaxation (12 atoms, 75 k-points, 5 steps): 10 s on 4 vCPUs (AMD EPYC).", "r²SCAN single point with band energies, 3 runs (12 atoms, 75 k-points): from 9 s (bands at 15 k-points) to 17 s (bands at 81 k-points) on 4 vCPUs (AMD EPYC), summing to 38 s.", "r²SCAN+SOC single point with band energies (12 atoms, 4×4×4 k-mesh, bands at 10 k-points): 8 s on 16 vCPUs (AMD EPYC).", "Together these used 8.4 vCPU-minutes."]}}